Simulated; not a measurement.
{"formula": "Ta2Rh3Zn", "space_group": "P-3m1", "property": "orbital make-up of the electronic states", "method": {"name": "r²SCAN, with Löwdin's projections of the states", "program": "our DFT code", "known_error": "In our tests on 61 crystals, our DFT code and VASP agreed within 0.05 eV on a centre and 1 point on a share nine times in ten, but another choice of orbitals often changes a share by 10 to 60% of itself, and typically moves a centre by 0.1 eV, or by 0.3 for an early metal's d and 0.7 for a metal's p."}, "notes": ["Our DFT code projects the states on free atoms' orbitals, made orthogonal by Löwdin's method, and our own script averages over energy, so counts and shares are approximate.", "A shell's centre is the mean energy of the middle 80% of its filled states, over all its element's atoms, and its marks are the means around their 10% and 90% points. Its count includes its share of the bonds, so a formally empty shell has one too.", "In our tests against measurement (in arXiv:1505.05245 and arXiv:2007.11150), r²SCAN put the d states of Zn and Cd 1.6 to 3.2 eV too high.", "Energies are from the Fermi level, and states are counted down to −12 eV, or −17 for Ta 5d and Zn 3d. A shell may have gaps between its marks, so its centre is a mean and needn't be a level. Weight in a distant band can pull a mark far out, and the centre too.", "Densities of states are of both spins, and are converged to about 5%, except beside narrow peaks and in dips. Those at the Fermi level are averaged over about 0.1 eV, so beside a steep edge they take in its tail.", "The rest of the states lies in shells that aren't named, such as most elements' outer s, or in no orbital, as between the atoms. Most metals' empty p shells aren't projected on, so their neighbours' counts and shares take in part of that weight.", "These states are calculated without spin–orbit coupling, which would split Ta 5d."], "structure": {"cell": {"a": 4.37, "c": 10.895}, "sites": [["Ta", "1a", 0, 0, 0], ["Ta", "1b", 0, 0, 0.5], ["Ta", "2d", "1/3", "2/3", 0.1628], ["Rh", "2c", 0, 0, 0.2587], ["Rh", "2d", "1/3", "2/3", 0.417], ["Rh", "2d", "1/3", "2/3", 0.8902], ["Zn", "2d", "1/3", "2/3", 0.6565]], "relaxed_in": "r²SCAN", "starting_structure": "a calculated one from the Alexandria database"}, "values": {"filled_shells": {"Ta 5d": {"electrons_per_atom": 3.9, "centre_eV": -3.28, "lower_mark_eV": -5.7, "upper_mark_eV": -0.6}, "Rh 4d": {"electrons_per_atom": 8.3, "centre_eV": -3.48, "lower_mark_eV": -5.4, "upper_mark_eV": -1.6}, "Zn 3d": {"electrons_per_atom": 10.0, "centre_eV": -7.53, "lower_mark_eV": -7.7, "upper_mark_eV": -6.6}}, "states_at_the_fermi_level_per_eV_per_atom": 0.58, "mean_states_per_eV_per_atom_in_ranges_from_the_fermi_level": {"−1.5 to 0 eV": 0.52, "−0.3 to 0 eV": 0.58, "0 to 0.3 eV": 0.59, "0 to 1.5 eV": 0.8}, "shares_at_the_fermi_level_percent": {"Ta 5d": 45, "Rh 4d": 39, "the rest": 15}, "states_at_the_fermi_level_per_eV_per_atom_of_its_element": {"Ta 5d": 0.78, "Rh 4d": 0.45, "Zn 3d": 0.005}}, "ground_state": {"method": "r²SCAN", "program": "our DFT code", "energy_above_hull_meV_per_atom": 102, "magnetic_order": "none"}, "notes_on_the_results": {"notes": ["Within 1.5 eV of the Fermi level the density of states, per eV and atom and averaged over about 0.1 eV, is highest (1.03) at +1.15 eV. It stays above half of that from −0.28 to +1.38 eV. Within 1.5 eV of the Fermi level it is lowest (0.40) at −1.25 eV."]}, "run_times": {"this_property": ["Our DFT code, r²SCAN single point with density of states (12 atoms, 324 k-points, 1,734-point k-mesh for the density of states): 16 s on 16 vCPUs (AMD EPYC)."]}}